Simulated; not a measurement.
{"formula": "MnFeAl", "space_group": "I4mm", "property": "plasma frequency and Fermi velocity", "method": {"name": "r²SCAN", "program": "The DFT code and BoltzTraP2 26.3.1", "known_error": "In our tests on 28 metals, its plasma frequencies missed the measured ones by 13% in the median and were mostly too high, most of all in the magnets Fe and FeSn, at 1.7 and 2.6 times the measured."}, "notes": ["BoltzTraP2 interpolated the bands from 444 irreducible k-points. The sums over the Fermi surface are at 300 K, without spin–orbit coupling. The plasma frequency is Drude's, unscreened. All electrons are taken to have one mean free path λ, which isn't calculated. Correlations that make electrons heavier are left out.", "These are the figures of the magnetic order that is given, and can change much with that order.", "The remaining notes are on the crystal's structure and ground state.", "r²SCAN puts the magnetic metals Cr, Fe and Co too low in energy beside many of their compounds, so one that has been made can seem unstable, most of all where that element is among its competing phases.", "r²SCAN can give a metal moments that are too large, or that the real one lacks, and can choose the wrong order.", "r²SCAN's large moments on Mn made several metals' volumes over 5% too large in our tests."], "caution": "The crystal's structure or ground state is in some doubt; see the notes after the results.", "structure": {"cell": {"a": 3.054, "c": 8.542}, "sites": [["Mn", "2a", 0, 0, 0], ["Fe", "2a", 0, 0, 0.337], ["Al", "2a", 0, 0, 0.6789]], "relaxed_in": "r²SCAN", "starting_structure": "a calculated one from the Alexandria database"}, "values": {"plasma_frequency_eV": 5.81, "rms_fermi_velocity_1e5_m_per_s": 3.72, "resistivity_times_mean_free_path_1e-16_ohm_m2": 9.12, "lowest_plasma_frequency_eV": 5.79, "highest_plasma_frequency_eV": 5.82, "resistivity_times_mean_free_path_along_best_axis_1e-16_ohm_m2": 8.3, "resistivity_times_mean_free_path_along_worst_axis_1e-16_ohm_m2": 11.4, "spin_polarisation_of_current_percent": 74}, "ground_state": {"method": "r²SCAN", "program": "dft", "energy_above_hull_meV_per_atom": 96, "magnetic_order": "ferromagnetic"}, "notes_on_the_results": {"notes": ["The plasma frequency is 5.82 eV in the ab plane and 5.79 along c, with a root mean square of 5.81.", "The resistivity times λ is 8.30 × 10⁻¹⁶ Ω m² in the ab plane and 11.4 along c, with a harmonic mean of 9.12.", "The mean plasma frequency is 5.42 eV for the majority spin and 2.10 eV for the minority spin, which add in squares. In these sums the two spins have 0.18 and 1.06 states per eV and atom, with root-mean-square velocities of 9.10 and 1.46 × 10⁵ m/s. With one relaxation time, the current's spin polarisation is 74%, in favour of the majority spin.", "The remaining notes are on the crystal's structure and ground state.", "The crystal's relaxation moved far from the starting structure.", "Another structure of this formula, one from Alexandria in space group P4/nmm, lies 52 meV per atom below the crystal."]}, "run_times": {"this_property": ["r²SCAN single point with band energies, 2 runs (3 atoms, 6,400 k-points, spin-polarised): 36 s (bands at 180 k-points) and 45 s (bands at 320 k-points) on 4 vCPUs (AMD EPYC).", "r²SCAN single point with band energies (3 atoms, 6,400 k-points, bands at 444 k-points, spin-polarised): 14 s on 16 vCPUs (AMD EPYC).", "BoltzTraP2, band interpolation and Boltzmann transport, 2 runs (3 atoms): 13 s (5 bands, 444 irreducible k-points) and 14 s (6 bands, 180 irreducible k-points) on 4 vCPUs (Intel Xeon).", "Together these used 11 vCPU-minutes."]}}